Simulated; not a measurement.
{"formula": "Sr2MgTeO6", "space_group": "C2/m", "property": "lattice thermal conductivity", "of": {"temperature_K": 600}, "method": {"name": "the phonons' Boltzmann equation with three-phonon, four-phonon and isotope scattering, and wave-like tunnelling between branches, on forces from r²SCAN", "program": "The DFT code, phono3py 4.13 and FourPhonon 1.3, with our own scripts for the force constants", "known_error": "In our tests near 300 K, some in PBEsol, crystals that were too anharmonic for this method or had imaginary modes came out at 0.3 to 4 times the measured value."}, "notes": ["The crystal is taken as perfectly ordered, and any mixing of its elements on one kind of site, as in a solid solution, would usually lower the conductivity, and greatly if their masses differ widely.", "An element's sites are numbered in the order in which the structure lists them.", "Wavevectors q are in the reciprocal axes of the conventional cell.", "The values leave out spin–orbit coupling.", "The remaining notes are on the crystal's structure and ground state.", "The gap in r²SCAN is typically 20 to 30% too narrow, by our tests."], "caution": "Some of these results are doubtful; see the notes after them.", "structure": {"cell": {"a": 9.694, "b": 5.596, "c": 5.63, "beta": 125.43}, "sites": [["Sr", "4i", 0.2499, 0, 0.7481], ["Mg", "2a", 0, 0, 0], ["Te", "2d", 0, 0.5, 0.5], ["O", "4i", 0.2594, 0, 0.2133], ["O", "8j", 0.024, 0.2584, 0.2842]], "relaxed_in": "r²SCAN", "starting_structure": "a calculated one from the Materials Project"}, "values": {"conductivity_W_per_m_K": null}, "ground_state": {"method": "r²SCAN", "program": "dft", "energy_above_hull_meV_per_atom": 0, "magnetic_order": "none"}, "notes_on_the_results": {"notes": ["The conductivity isn't settled, since at 600 K the calculated widths of its phonons are on average 11.8% of their frequencies, and we trust this perturbation theory only up to 8%. The fitted force constants give no imaginary phonon.", "The solution itself came to 1.33 W/(m K), as a mean over directions. That and the figures below may be far off, and count as no values. In our tests, crystals that were too anharmonic mostly came out at 0.4 to 0.9 times their measured conductivities, but CuI at 4 times. The force constants were fitted to the forces in 142 randomly displaced supercells, with Born charges found by perturbation theory with r²SCAN.", "By direction, the solution came to 1.25 W/(m K) along a, 1.47 along b and 1.38 along c, and its principal values are 1.14, 1.39 and 1.47. The lowest lies 6° from the normal to b and c.", "The heat capacity is 3.10 MJ/(m³ K). In displacements as large as classical thermal motion's, the cubic forces are 19% of the harmonic ones. The strongest bonds set that figure, which says little of a loosely held atom. Over all the modes, most of which carry little heat, the phonons' widths are on average 11.8% of their frequencies. Four-phonon collisions make 26% of the scattering of those that carry the heat.", "Half of the heat is carried by phonons below 100 cm⁻¹, and nine tenths below 624, in a spectrum that reaches 780 and whose widest gap runs from 495 to 598. Half is carried by free paths of over 0.85 nm, in modes that hold 5.4% of the heat capacity. Half is carried by phonons that are faster than 2.4 km/s, and half by those that live longer than 0.35 ps. These medians follow whichever modes still carry the heat, so more scattering can raise them.", "By frequency, in steps of 100 cm⁻¹ from zero, the shares of the heat are 50, 19, 4, 8, 8, 0 and 10%, with 1% above 700. By branch, counted from the lowest at each wavevector, the first 6 carry 16, 23, 10, 4, 1 and 1%, and the other 24 together 44%.", "These are the 8 modes with the largest shares of the heat on this mesh of 990 wavevectors, each with its number of equivalent wavevectors, its frequency, speed and lifetime, and their joint share: branch 3 at q = (1/5, 0, −1/9), ×2, 51 cm⁻¹, 6.5 km/s, 3.8 ps, 3.3%; branch 2 at q = (1/5, 0, 0), ×2, 34 cm⁻¹, 3.9 km/s, 6.6 ps, 2.1%; branch 3 at q = (0, 1/11, 0), ×2, 37 cm⁻¹, 6.6 km/s, 2.9 ps, 1.7%; branch 2 at q = (1/5, 1/11, 0), ×4, 37 cm⁻¹, 3.7 km/s, 2.6 ps, 1.2%; branch 2 at q = (1/5, 1/11, −2/9), ×4, 55 cm⁻¹, 3.5 km/s, 3.5 ps, 1.1%; branch 2 at q = (1/5, 0, −2/9), ×2, 52 cm⁻¹, 3.6 km/s, 5.6 ps, 1.0%; branch 2 at q = (1/5, 1/11, −1/9), ×4, 38 cm⁻¹, 4.3 km/s, 1.1 ps, 0.7%; branch 3 at q = (0, 1/11, 1/9), ×4, 55 cm⁻¹, 5.5 km/s, 0.62 ps, 0.6%. The modes nearest Γ also stand for the longer waves that the mesh misses, so their shares, and those of the lowest frequencies, depend on the mesh. The four-phonon rates are sampled at random, so the lifetime and share of a mode that is scattered mostly that way can be far off.", "It would be 38% higher without four-phonon scattering, the same with one isotope of each element, and 7% lower by relaxation times, which treat every collision as resisting the flow. Tunnelling between modes gives 44% of it, or 0.58 W/(m K), which is left out of the shares of the heat above. Our own correction for the longest sound waves, which phono3py's mesh samples poorly, gives 3% of the conductivity. In grains of 100 nm, whose walls scatter every phonon, it is 1.30 W/(m K), or 98% as much. Of the heat in those grains, tunnelling aside, half is carried below 106 cm⁻¹ and nine tenths below 627, and the lowest three branches carry 48%. With the bulk crystal's tunnelling, the conductivity within such a grain is 1.20 W/(m K) along a, 1.44 along b and 1.35 along c. Tunnelling isn't calculated again for the mean values without four-phonon scattering, with one isotope of each element and in grains, but is held at 0.58 W/(m K).", "By the fitted force constants, the lowest optical mode at Γ is 40 cm⁻¹, with 100% of its kinetic energy on O (89% on O2 and 10% on O1); and the lowest mode of the waves that double the cell, at the zone-boundary point q = (1, 0, 0), is 11 cm⁻¹, with 66% of its kinetic energy on O (65% on O2) and 34% on Sr. Under 40 cm⁻¹ the fit can be off by tens of cm⁻¹, and can hide a weak instability.", "At 600 K its phonons are strongly damped. Heat then also shifts their frequencies, which is left out, and can change the value by a third or more.", "Its harmonic spectrum, by frozen waves, leaves it unsettled whether any mode is imaginary. The lowest came out at 10i cm⁻¹ at the zone-boundary point q = (1, 0, 0)."]}, "run_times": {"this_property": ["Drawing of randomly displaced supercells: 1 s on 4 vCPUs (Intel Xeon).", "r²SCAN single point, 118 runs: from 10 s (30 atoms, 12 k-points) to 47 s (40 atoms, 12 k-points) on 4 vCPUs (AMD EPYC), summing to 42 min.", "r²SCAN single point, 28 runs (50 atoms): from 7 s (9 k-points) to 17 s (12 k-points) on 16 vCPUs (AMD EPYC), summing to 4.7 min.", "r²SCAN DFPT permittivity and Born charges with their ground state (10 atoms, 4×4×4 k-mesh, further k-points of its own for the field's response): 15 s on 4 vCPUs (AMD EPYC).", "phono3py and FourPhonon, phonon Boltzmann transport with three-phonon scattering and randomly sampled four-phonon processes, after a fit of force constants to given forces (10 atoms, 990 three-phonon q-points): 5.8 min on 16 vCPUs (AMD EPYC).", "Together these used 5.6 vCPU-hours."]}}